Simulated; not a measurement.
{"formula": "MnPt12In3", "space_group": "P4/mmm", "property": "magnetocrystalline anisotropy and orbital moments", "method": {"name": "r²SCAN with spin–orbit coupling, in the projected form, by second variation, summed by tetrahedra", "program": "dft", "known_error": "On 20 ferromagnetic metals in our tests, given their measured structures and orders, it had the measured easy direction for 16 and the anisotropy constant within a factor of two for 10, but another order can reverse its sign. r²SCAN has no unique form for spins that can tilt. On 60 random magnets with small cells, in the DFT code but with smearing, older PAW data and coarser k-meshes, the spin–orbit part in its multicollinear form, which we trust less, differed from the projected form's by a median of 21%, and had the other sign for 6. In the projected form, second variation came within 10% of self-consistent runs for 56 of the 58 of those that had both."}, "notes": ["With so heavy an element, second variation can be a third off a self-consistent result.", "The anisotropy is for 0 K, and includes the dipolar energy. We haven't tested the orbital moments against measurements.", "An element's sites are numbered as they come in the structure.", "The remaining notes are on the crystal's structure and ground state.", "r²SCAN can give a metal moments that are too large, or that the real one lacks, and can choose the wrong order."], "caution": "The crystal's structure or ground state is in some doubt; see the notes after the results.", "values": {"anisotropy_constant_MJ_per_m3": -0.85, "anisotropy_energy_meV_per_magnetic_atom": -1.4, "easy_plane_at_right_angles_to": "c", "direction_is_clear_of_the_k_point_error": true, "spin_magnetisation_T": 0.2, "orbital_moments_μB": {"spins along c": {"Mn": 0.029, "Pt1": 0.013, "Pt2": 0.0, "Pt4": 0.009, "Pt5": 0.008}, "spins along [110]": {"Mn": 0.031, "Pt1": 0.006, "Pt2": 0.007, "Pt4": 0.001, "Pt5": 0.007}}}, "structure": {"cell": {"a": 3.991, "c": 15.943}, "sites": [["Mn", "1a", 0, 0, 0], ["Pt", "1c", 0.5, 0.5, 0], ["Pt", "1d", 0.5, 0.5, 0.5], ["Pt", "2h", 0.5, 0.5, 0.2463], ["Pt", "4i", 0, 0.5, 0.1192], ["Pt", "4i", 0, 0.5, 0.3731], ["In", "1b", 0, 0, 0.5], ["In", "2g", 0, 0, 0.2468]], "relaxed_in": "r²SCAN", "starting_structure": "a calculated one from the Alexandria database"}, "ground_state": {"method": "r²SCAN", "program": "dft", "energy_above_hull_meV_per_atom": 6, "magnetic_order": "ferromagnetic", "kind_of_order_is_decided_in_this_method": false}, "notes_on_the_results": {"notes": ["Spin–orbit coupling is added to the collinear state by second variation. In r²SCAN the spin moments within atomic spheres are Mn 4.07, Pt1 0.14, Pt2 −0.03, Pt4 0.09 μB.", "The spins lie in the plane at right angles to c. Along c they cost 1.35 meV per magnetic atom more, so K = −0.85 MJ/m³, to within about 0.09 from the k-points and how they are summed.", "In meV per magnetic atom, the energy along [110] less that along c is made of −1.09 from spin–orbit coupling in second variation with smearing, −0.18 from removing the smearing and −0.08 from the dipolar fields between the atoms (without a sample's shape). Half the change in each element's spin–orbit energy is Mn +0.09, Pt −0.82, In +0.00. That splits what two elements cause together equally between them, and would add up to the first part if second order were exact. Here the shares add up to −0.73, which is far from it, so they are at best a rough guide to which element causes the anisotropy.", "Orbital moments are means over a site's atoms, projected on orthogonalised (Löwdin) atomic orbitals, in second variation, and positive where parallel to the atom's spin.", "The anisotropy field 2|K|/M would be 10.8 T, but no field, magnetic hardness or energy product is given as a value where μ₀M is under 0.2 T.", "The dipolar part is summed over the spin density of the run without spin–orbit coupling. It leaves out each atom's field on itself, taking an atom to be all the points that lie nearest to it.", "In its projected form, r²SCAN sees the spin density only along the direction that is being tested, so a tilt of the spins away from that direction has no exchange field.", "The finest k-mesh has 5,400 points. The directions' energies are summed on it by tetrahedra, which have no smearing but converge more slowly with the k-mesh. The density, the spin and orbital moments and the elements' shares have a Gaussian smearing of 0.1 eV. The PAW data and the cutoff, of 627 eV, are the defaults of the DFT code.", "The remaining notes are on the crystal's structure and ground state.", "The magnetic order is undecided, since the lowest states are too close to rank with confidence."]}, "run_times": {"this_property": ["r²SCAN single point (16 atoms, 200 k-points, spin-polarised): 39 s on 8 vCPUs (Intel Xeon).", "NumPy and SciPy, dipolar sum over the spin density: 9 s on 8 vCPUs (Intel Xeon).", "r²SCAN single point with force-theorem magnetic anisotropy, continued from the converged state, 2 runs (16 atoms, 200 k-points, spin-polarised): 6.0 min (1,600-point k-mesh for the non-self-consistent bands) and 18 min (5,400-point k-mesh for the non-self-consistent bands) on 8 vCPUs (Intel Xeon).", "Together these used 3.2 vCPU-hours."]}}